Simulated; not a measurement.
{"film": "silicon-rich hydrogenated amorphous silicon nitride (SiN:H) with 13% H", "guest": "Ca", "charge": "0", "method": "Plane-wave PAW DFT in our DFT code, at Γ, in fixed periodic cells with one added atom of the guest. Many starts were proposed by a learned potential, and r²SCAN found every structure here, with a cutoff of 330 eV, coarse grids and a held total spin. Energies are single points at those structures, with a free spin and the program's search for lower electronic states, in r²SCAN, r²SCAN+rVV10 and PBEsol at 570 eV, and in HSE06 and DD-PBE0 at 510 eV. (The cutoffs are smooth, and the program's warnings quote their upper ends, 10% higher.) Another method may prefer another site, spin or path than r²SCAN's. DD-PBE0 is PBE0 with 1/ε∞ of exact exchange, here 0.25. A full shell with a wide gap was tested for a magnetic state only in r²SCAN. There is no spin–orbit coupling, and no thermal or zero-point term. A cell's highest filled and lowest empty Kohn–Sham levels are given where they lie at the guest, shifted for its images, which can put them outside the gap.", "cells": "The film is modelled by 5 periodic cells, with no surface, which were chosen from 12 for a low energy and a wide gap. Each was built from chosen groups, with no dangling bond, by Wooten, Winer and Weaire's bond switching on our own rough springs, at a chosen 2.6 g/cm³, so its chemistry is assumed, and a deposited film has more defects. The learned potential PET-MAD-S 1.6 then relaxed each, with or without a brief anneal, and kept whichever of 50 or more local disturbances lowered it, and r²SCAN+rVV10 relaxed it to zero stress. This record uses 2 of them.", "check_against_measurements": "This film and charge haven't been checked. In the method's main check, which it missed, singly charged ions' barriers in SiO₂ and As₂Se₃ were about a quarter too low. Six looser comparisons were from 56% too low to 31% too high, and four disputed or doubtful measurements were missed by factors of 2 to 9.", "known_errors": "Cells' barriers scatter by a median 21% of their mean. A missed chain leaves a barrier too high, and a missed site too low. Searched twice as hard from another seed, 11 barriers under 2.8 eV moved by a mean of 7% (37% at worst). Higher ones are usually too high: 11 moved by a mean of 12% (39% at worst), mostly downwards. The RPA, at r²SCAN's structures, differed from 113 full shells' barriers by a mean of 4%, and VASP's r²SCAN from 14 barriers by 1%. In cells four times as large, 9 barriers at charge +1 moved by a mean of 1.4%, and 3 other saddles weren't found again. Real films have rarer and deeper traps, and other defects, than a few small cells do.", "film_alone": {"atoms_in_a_cell": {"Si": 52, "N": 56, "H": 16}, "density_g_per_cm3": 2.63, "r²SCAN_permittivity_at_Γ_as_a_median_of_three_cells": {"static": 7.06, "optical": 4.07}, "gap_at_Γ_eV": {"r²SCAN": 2.62, "r²SCAN+rVV10": 2.59, "PBEsol": 2.21, "HSE06": 3.29, "DD-PBE0": 4.03}, "flaws_summed_over_these_cells": {"Si with 3 bonds": 2}}, "definitions": "A cell's barrier is the highest top on the lowest chain of hops found that takes the guest from its lowest site to a site at least 10 Å away, and counts from the lowest site. The search, in r²SCAN, pulled the guest from the low sites in many directions, ran elastic bands between some of them, converged the saddles that mattered, and relaxed to both sides of each. The other methods were run only at the first site and r²SCAN's one or two highest tops, so they can miss their own highest. It's that atom's own barrier, with no field and no other defect. The charge is the whole cell's, and the barrier has no correction for its images. The film's strain energy is that of its atoms as they stand, with the guest taken away, over the untouched film. Its lasting change compares the last site with the first, each emptied and relaxed. Two of the film's atoms count as bonded up to 0.33 Å over their covalent radii's sum, unless both are Si, Ge, B or P and they share two or more N, O or C neighbours. A bond is listed as broken or made only if their distance also changes by over 0.5 Å, and a metal's contacts with metals, Si or Ge aren't listed.", "this_charge's_mean_energy_over_the_stablest_at_mid-gap_eV": {"r²SCAN": 0.0, "HSE06": 0.0}, "mean_barrier_eV": {"r²SCAN": 2.44, "r²SCAN+rVV10": 2.41, "PBEsol": 2.2, "HSE06": 2.5, "DD-PBE0": 2.51}, "methods_spread_percent_of_r²SCAN's": 13, "methods_agree_on_the_cells'_order": true, "rates": {"about": "log₁₀ of the rate a second of such a move, from each method's mean barrier, with an assumed prefactor of 10¹³ a second, no field, and the film and the charge unchanged. An error of 0.2 eV is 1.5 powers of ten at 400 °C.", "100 °C": {"r²SCAN": -20.0, "r²SCAN+rVV10": -19.5, "PBEsol": -16.7, "HSE06": -20.8, "DD-PBE0": -20.9, "r²SCAN's_slowest_and_fastest_cells": [-26.0, -13.8]}, "400 °C": {"r²SCAN": -5.3, "r²SCAN+rVV10": -5.0, "PBEsol": -3.5, "HSE06": -5.7, "DD-PBE0": -5.8, "r²SCAN's_slowest_and_fastest_cells": [-8.6, -1.9]}}, "by_cell": {"cell 1": {"search": "10 paths that a learned potential proposed, 481 pulls (38 of them drawing together atoms of the film that had lost a bond) and 23 bands met 193 sites and 69 converged saddles, in 23,940 force calls, of which the last 3,739 gained little or nothing.", "barrier_eV": {"r²SCAN": 1.99, "r²SCAN+rVV10": 1.96, "PBEsol": 1.82, "HSE06": 2.19, "DD-PBE0": 2.21}, "r²SCAN": {"lowest_site": {"film's_bonds_changed": {"broken": {"Si–N": 2}, "made": {"Si–Si": 1}}, "neighbours_Å": "H 2.25, N 2.34, N 2.35, N 2.56, N 2.67, N 2.86, N 3.05", "cell's_moment_μB": 0, "film's_strain_energy_eV": 5.24, "atoms_within_3.6_Å_of_the_guest_xyz": "H -1.83 1.00 -0.83; N 2.26 -0.33 0.50; N 1.03 2.04 -0.56; N 0.53 -1.16 -2.22; N 0.38 0.89 2.48; N -1.85 -1.80 -1.25; Si 2.14 0.36 2.00; N 0.51 -3.00 -0.21; Si -1.11 -1.39 -2.77; Si -1.21 -3.15 -0.28; Si 1.31 -2.64 -1.67; N 0.32 -1.80 2.91; Si 2.50 1.90 -1.43; Si 0.22 3.44 -0.04; Si -2.58 0.96 -2.11; Si 3.31 -0.79 -0.71; N 2.89 0.26 -1.99"}, "highest_top": {"distance_from_the_lowest_site_Å": 6.5, "film's_bonds_changed_since_then": {"broken": {"Si–Si": 1, "Si–N": 1}, "made": {"Si–N": 3}}, "neighbours_Å": "H 2.49, N 2.56, N 2.69, N 2.80, N 3.02", "cell's_moment_μB": 0, "film's_strain_energy_eV": 3.82, "atoms_within_3.6_Å_of_the_guest_xyz": "H 0.56 1.81 -1.63; N 2.51 0.40 -0.24; N -0.41 -2.64 0.35; H -1.86 1.80 -0.82; N 1.71 -1.50 1.63; N 0.96 2.77 0.74; Si 2.70 -1.44 0.18; Si 2.38 1.75 1.02; N 1.91 -2.22 -1.20; Si 0.37 -2.58 1.94; Si 0.40 -3.06 -1.14; N 1.92 1.02 2.49; Si 0.82 3.13 -0.95; N -0.65 -2.38 -2.37"}, "hops": [{"top_eV": 1.07, "neighbours_at_the_top_Å": "H 2.30, N 2.53, N 2.64, N 2.71, N 2.72, N 2.74, N 2.83, N 2.83, Si 2.88", "next_site_eV": 0.49, "neighbours_there_Å": "H 2.34, N 2.60, N 2.63, N 2.68, N 2.73, N 2.75, N 2.84, N 2.89, Si 2.90, N 2.95", "guest_moves_Å": 0.6, "film's_largest_move_Å": 1.9, "lesser_sites_passed": 1}, {"top_eV": 1.07, "neighbours_at_the_top_Å": "H 2.10, H 2.33, N 2.83, N 2.87, N 2.97, N 3.01", "next_site_eV": 0.49, "neighbours_there_Å": "H 2.16, N 2.44, N 2.54, N 2.71, N 2.82, N 2.90", "guest_moves_Å": 3.9, "film's_largest_move_Å": 2.1}, {"top_eV": 1.99, "neighbours_at_the_top_Å": "H 2.49, N 2.56, N 2.69, N 2.80, N 3.02", "next_site_eV": 1.44, "neighbours_there_Å": "N 2.54, N 2.58, H 2.58, N 2.68, N 2.78, N 2.96", "guest_moves_Å": 5.8, "film's_largest_move_Å": 2.2, "lesser_sites_passed": 1}, {"top_eV": 1.67, "neighbours_at_the_top_Å": "H 2.11, H 2.27, N 2.45, H 2.56, N 3.02", "next_site_eV": 1.25, "neighbours_there_Å": "H 2.16, H 2.33, N 2.49, H 2.54, N 2.64, N 2.77, N 2.84, Si 2.84", "guest_moves_Å": 2.9, "film's_largest_move_Å": 0.2, "lesser_sites_passed": 1}, {"top_eV": 1.95, "neighbours_at_the_top_Å": "H 2.11, H 2.30, N 2.48, N 2.63, N 2.83, Si 2.87, N 2.87", "next_site_eV": 1.7, "neighbours_there_Å": "H 2.07, H 2.25, N 2.45, N 2.60, N 2.94, N 2.96", "guest_moves_Å": 0.3, "film's_largest_move_Å": 1.5}, {"top_eV": 1.98, "neighbours_at_the_top_Å": "H 1.88, H 2.14, N 2.40, N 2.58", "next_site_eV": 1.85, "neighbours_there_Å": "H 1.92, H 2.21, N 2.38, N 2.65", "guest_moves_Å": 1.7, "film's_largest_move_Å": 0.8, "lesser_sites_passed": 1}], "film's_bonds_changed_at_the_end": {"broken": {"Si–Si": 1, "Si–H": 1}, "made": {"Si–H": 1, "Si–N": 2, "Si–Si": 1}}, "lasting_change_in_the_film_eV": 0.0}}, "cell 2": {"search": "11 paths that a learned potential proposed, 698 pulls (82 of them drawing together atoms of the film that had lost a bond) and 19 bands met 150 sites and 57 converged saddles, in 24,686 force calls, of which the last 7,394 gained little or nothing.", "barrier_eV": {"r²SCAN": 2.89, "r²SCAN+rVV10": 2.87, "PBEsol": 2.58, "HSE06": 2.82, "DD-PBE0": 2.82}, "r²SCAN": {"lowest_site": {"film's_bonds_changed": {"broken": {"Si–N": 1, "Si–H": 1}, "made": {"Si–Si": 1, "Si–H": 1}}, "neighbours_Å": "H 2.04, H 2.05, H 2.22, N 2.50, N 2.58, N 2.77", "cell's_moment_μB": 0, "film's_strain_energy_eV": 4.61, "atoms_within_3.6_Å_of_the_guest_xyz": "H 1.87 0.78 0.20; H 0.14 -0.10 -2.05; H -0.90 -1.98 0.44; N 1.41 -1.49 1.43; N -1.75 0.85 1.70; H 0.20 2.73 -0.32; N -0.81 2.65 -0.10; Si -0.05 -2.45 1.62; H -2.61 0.78 1.16; Si -1.12 2.50 1.58; N 1.73 -2.38 -1.27; Si 2.19 -0.35 2.60; Si 0.88 -0.38 -3.29; Si 2.40 -2.46 0.24; N 0.40 2.56 2.37; Si 3.17 1.65 0.44"}, "highest_top": {"distance_from_the_lowest_site_Å": 8.9, "film's_bonds_changed_since_then": {"broken": {"Si–Si": 1, "Si–N": 1, "Si–H": 1}, "made": {"Si–N": 1, "Si–H": 1}}, "neighbours_Å": "H 2.19, N 2.25, N 2.37, N 2.40, N 2.41, N 2.51, Si 2.52, N 3.05", "cell's_moment_μB": 0, "highest_filled_level": {"over_the_film's_valence_edge_eV": 1.18, "share_on_the_guest": 0.06}, "film's_strain_energy_eV": 4.35, "atoms_within_3.6_Å_of_the_guest_xyz": "H 1.50 -1.42 -0.73; N -0.60 -1.90 1.05; N 1.17 1.97 0.61; N -2.11 0.64 0.97; N 1.01 0.73 -2.07; N -1.71 0.55 -1.75; Si -0.74 -0.34 2.38; Si -2.28 1.58 -0.43; Si 1.71 1.99 -1.05; Si 1.58 -0.95 -2.16; N -1.11 2.82 -0.30; N 1.84 0.03 2.43; Si -0.50 1.06 -2.89; Si -1.73 -2.71 -0.14; Si -0.16 3.07 1.13; Si 2.24 1.52 1.90; Si 0.70 -3.02 1.25; N 0.33 -1.75 -3.02"}, "hops": [{"top_eV": 2.67, "neighbours_at_the_top_Å": "H 2.23, H 2.32, Si 2.70, N 2.74, N 2.75, N 2.75, Si 2.87, Si 3.08", "next_site_eV": 0.88, "neighbours_there_Å": "H 2.30, H 2.32, N 2.42, H 2.57, N 2.74, N 3.02", "guest_moves_Å": 5.3, "film's_largest_move_Å": 1.8, "lesser_sites_passed": 8}, {"top_eV": 1.78, "neighbours_at_the_top_Å": "H 2.14, H 2.29, N 2.32, H 2.46, H 2.53, N 2.60, N 2.92", "next_site_eV": 0.29, "neighbours_there_Å": "H 2.39, H 2.39, N 2.49, N 2.58, Si 2.88, N 2.96", "guest_moves_Å": 0.9, "film's_largest_move_Å": 1.7}, {"top_eV": 1.33, "neighbours_at_the_top_Å": "H 2.17, N 2.25, H 2.30, N 2.33, N 2.46, N 2.56", "next_site_eV": 0.31, "neighbours_there_Å": "N 2.43, N 2.46, N 2.53, N 2.68, N 2.71, N 2.75, N 2.82, N 2.92", "guest_moves_Å": 5.0, "film's_largest_move_Å": 1.4, "lesser_sites_passed": 2}, {"top_eV": 2.89, "neighbours_at_the_top_Å": "H 2.19, N 2.25, N 2.37, N 2.40, N 2.41, N 2.51, Si 2.52, N 3.05", "next_site_eV": 1.68, "neighbours_there_Å": "N 2.32, N 2.34, N 2.40, N 2.44, H 2.47, N 2.52, Si 2.58, N 2.82", "guest_moves_Å": 5.1, "film's_largest_move_Å": 1.8, "lesser_sites_passed": 3}, {"top_eV": 2.19, "neighbours_at_the_top_Å": "N 2.18, N 2.31, N 2.38, H 2.39, N 2.48, N 2.55, N 2.98, Si 3.06", "next_site_eV": 0.97, "neighbours_there_Å": "N 2.16, N 2.32, N 2.38, H 2.56, N 2.69, N 2.73, N 2.75, N 3.05", "guest_moves_Å": 0.5, "film's_largest_move_Å": 1.6}, {"top_eV": 2.36, "neighbours_at_the_top_Å": "N 2.25, N 2.31, N 2.34, N 2.49, N 2.79, Si 3.01, Si 3.03", "next_site_eV": 1.39, "neighbours_there_Å": "N 2.27, N 2.33, N 2.33, N 2.59, N 2.80, Si 2.82, Si 3.08", "guest_moves_Å": 1.4, "film's_largest_move_Å": 1.9}], "film's_bonds_changed_at_the_end": {"broken": {"Si–Si": 1, "Si–N": 4, "Si–H": 1}, "made": {"Si–N": 4, "Si–Si": 1, "Si–H": 1}}, "lasting_change_in_the_film_eV": 2.74}}}, "doubts": ["Some of these results are doubtful; see the notes after them."], "notes_on_the_results": {"doubts": ["At the highest top in cell 1, in r²SCAN, r²SCAN+rVV10, PBEsol and HSE06, an electron lies in the film, away from the guest.", "In cell 2 the guest leaves the film damaged, so a lower way probably exists, which may be a collective one."]}, "run_times": ["further relaxations at one charge, in r²SCAN at the searches' cutoff, in our DFT code, 2 runs (125 atoms): 2,397 to 2,456 s each on 8 vCPUs (Intel Xeon).", "a stretch of the search for hops, in r²SCAN at the searches' cutoff, in our DFT code, 6 runs (125 atoms): 3,595 to 7,463 s each on 16 vCPUs (AMD EPYC, Intel Xeon).", "searches for saddles and their ends with a learned potential, and not DFT, 4 runs (125 atoms): 363 to 724 s each on one shared H100.", "saddles from proposed paths, in r²SCAN at the searches' cutoff, in our DFT code, 2 runs (125 atoms): 2,900 to 7,281 s each on 8 vCPUs (AMD EPYC, Intel Xeon).", "bands that could complete a lower chain, in r²SCAN at the searches' cutoff, in our DFT code, 4 runs (125 atoms): 19 to 107 s each on one H100.", "a stretch of the search for hops, in r²SCAN at the searches' cutoff, in our DFT code, 3 runs (125 atoms): 371 to 911 s each on one H100.", "single points in r²SCAN, with the search for lower states, in our DFT code, 7 runs (124 to 125 atoms): 218 to 860 s each on 8 vCPUs (AMD EPYC 9755, Intel Xeon 6975P-C, Intel Xeon Platinum 8259CL).", "single points in r²SCAN, then r²SCAN+rVV10, then PBEsol, with the search for lower states, in our DFT code, 5 runs (125 atoms): 63 to 262 s each on 8 vCPUs (AMD EPYC, AMD EPYC 9755, Intel Xeon, Intel Xeon 6975P-C).", "single points in HSE06, then DD-PBE0, with the search for lower states, in our DFT code, 5 runs (125 atoms): 13 to 32 s each on one H100.", "relaxations of the film with the guest taken out, in r²SCAN at the searches' cutoff, in our DFT code, 2 runs (124 atoms): 215 to 445 s each on 4 vCPUs (AMD EPYC, AMD EPYC 9755)."]}